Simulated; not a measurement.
{"formula": "RaLa2PdO5", "space_group": "P4/mbm", "property": "refractive index and optical absorption", "method": {"name": "r²SCAN by independent particles, moved to HSE06's gap, without excitons, local fields, phonons or spin–orbit coupling", "program": "dft", "known_error": "In our tests on 54 crystals with direct gaps over 1.2 eV, it missed the refractive index measured below the gap by 3% on average, while Abbe numbers were about a quarter too high, and absorption near the edge was often only half the measured."}, "notes": ["r²SCAN misplaces the f levels of La, so the transitions from or to them are unreliable.", "If this gap lies between the filled and the empty d levels of Pd, excitations within that shell can absorb light far below it.", "The onsets share the error of HSE06's gap. We have no test on such crystals, and in our tests on nine compounds of Pd, Pt or Ir without moments, none an oxide, fluoride or chloride, HSE06 missed the measured gap by 0.3 eV on average, either way.", "Coordinates of k are in the reciprocal axes of the conventional cell.", "The remaining notes are on the crystal's structure and ground state.", "Nearly all the compounds of Ra from which the hull is built are copies of like elements' compounds, so a missing competing phase is likelier than usual.", "In our tests on compounds of Rh, Ir, Pd, Pt or Au with oxygen or a halogen, the gap in r²SCAN was typically 30 to 50% narrower than HSE06's, which may itself be too wide."], "structure": {"cell": {"a": 6.926, "c": 5.981}, "sites": [["Ra", "2a", 0, 0, 0], ["La", "4h", 0.1752, 0.6752, 0.5], ["Pd", "2d", 0, 0.5, 0], ["O", "2b", 0, 0, 0.5], ["O", "8k", 0.3603, 0.8603, 0.2474]], "relaxed_in": "r²SCAN", "starting_structure": "a guess, made by putting other elements into another crystal's structure, with its cell estimated from like compounds, by learned potentials and a fit to DFT's volumes"}, "values": {"refractive_index_at_long_wavelengths": 2.16, "electronic_permittivity": 4.68, "refractive_index_at_589_nm": 2.22, "refractive_index_at_589_nm_by_polarisation": {"across c": 2.2, "along c": 2.26}, "birefringence_at_long_wavelengths": 0.054, "birefringence_at_589_nm": 0.067, "abbe_number": 28, "onset_of_direct_absorption_at_1_per_μm_eV": 4.24, "onset_above_band_gap_eV": 0.03, "onset_of_direct_absorption_at_10_per_μm_eV": 4.39, "direct_absorption_at_589_nm_per_μm": 0, "efficiency_of_an_ideal_solar_cell_0.5_μm_thick_by_direct_absorption_percent": 0.0}, "ground_state": {"method": "r²SCAN", "program": "dft", "energy_above_hull_meV_per_atom": 0, "magnetic_order": "none"}, "notes_on_the_results": {"notes": ["Every transition is moved up by 1.48 eV, which makes the least direct gap 4.24 eV, as in HSE06. The band gap in HSE06 is 4.21 eV, and without phonons nothing is absorbed between the two.", "The transition across r²SCAN's least direct gap, at a point near k = (0.26, 0.25, 0.5), is weak: its Kane energy 2|p|²/m is 0.19 eV, as a mean over polarisations (0.00 across c and 0.57 along c). The first transition at that point whose mean Kane energy is 1 eV or more lies 1.67 eV higher.", "Some polarisation reaches 1 per μm at 4.24 eV, and at 4.32 eV all of them do, a spread of 0.08 eV. By axis, it is first reached at 4.32 eV across c and 4.24 eV along c.", "Up to 11 eV, the mean ε₂, smoothed by 0.1 eV, has peaks of 1.7 at 4.5 eV, 6.3 at 6.1 eV, 6.5 at 6.8 eV and 5.5 at 9.7 eV."]}, "run_times": {"this_property": ["HSE06 single point with band energies (18 atoms, 36 k-points, bands at 6 k-points): 22 s on 32 vCPUs (Intel Xeon).", "r²SCAN single point with independent-particle optics, 2 runs (18 atoms, 54 k-points): 52 s (1 k-point for the optics, 98 empty bands) and 15 min (128 empty bands, k·p interpolation between the k-points) on 4 vCPUs (Intel Xeon).", "Together these used 74 vCPU-minutes."]}}